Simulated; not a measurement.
{"formula": "Ba3ScNp2O9", "space_group": "Cm", "property": "Mössbauer parameters", "of": {"nucleus": "237Np"}, "method": {"name": "r²SCAN", "program": "dft", "known_error": "In our tests its isomer shifts missed 6 measured ones by 6 mm/s on average, of a range of 92."}, "notes": ["The parameters are for atoms at rest. They are calculated with harder PAW data than usual. Velocities are for the γ ray of 59.54 keV. They are calculated without the U, on the structure and in the magnetic order that r²SCAN+U gave. The coupling is eQVzz, for the ground level's tabulated quadrupole moment Q of +3886 mb (Stone, IAEA, INDC(NDS)-0833, 2021). A site's number counts its element's sites in the structure's order.", "The isomer shift is against NpAl₂, from the density at the nucleus by a straight line that is fitted to the measured shifts of 6 sites. So few sites, of which only one is in a metal, make the known error itself unsure. The one of Np(VI) was missed by 16 mm/s when it was left out of the fit. We haven't compared this nucleus's calculated couplings with measured ones.", "Spin–orbit coupling is left out, which can move the gradients at and beside Np. In our tests it moved some heavy elements' by next to nothing, and Bi's in Bi₂Se₃ by over half.", "The gradients are those of the magnetic state, whose order, uneven filling of the orbitals or slight distortion can give a site a gradient or an asymmetry that the structure's symmetry forbids.", "The remaining notes are on the crystal's structure and ground state.", "The ground state's moments on neptunium are the spins alone, without the orbital moments that spin–orbit coupling brings. The real moments on neptunium, and their order, may be quite different, or they may vanish.", "With spin–orbit coupling a gap in r²SCAN+U is usually too narrow, so it needn't be nearer the real one than the gap without.", "r²SCAN+U can choose the wrong magnetic order, or give one to a crystal that really has none.", "With a U, an order of the f orbitals can distort a crystal far more than it really does."], "caution": "The crystal's structure or ground state is in some doubt; see the notes after the results.", "values": {"sites": {"Np1": {"isomer_shift_mm_per_s": -13, "quadrupole_coupling_mm_per_s": null}, "Np2": {"isomer_shift_mm_per_s": -39, "quadrupole_coupling_mm_per_s": null}}, "mean_isomer_shift_mm_per_s": -26}, "structure": {"cell": {"a": 10.553, "b": 6.076, "c": 7.491, "beta": 90.41}, "sites": [["Ba", "2a", 0, 0, 0], ["Ba", "2a", 0.3306, 0, 0.3097], ["Ba", "2a", 0.6643, 0, 0.655], ["Sc", "2a", 0.6637, 0, 0.1571], ["Np", "2a", 0.0009, 0, 0.4801], ["Np", "2a", 0.3328, 0, 0.8293], ["O", "2a", 0.1872, 0, 0.6349], ["O", "2a", 0.4855, 0, 0.006], ["O", "2a", 0.8268, 0, 0.3141], ["O", "4b", 0.0829, 0.2549, 0.3129], ["O", "4b", 0.2354, 0.2514, 0.9783], ["O", "4b", 0.432, 0.2459, 0.6744]], "relaxed_in": "r²SCAN+U (U = 1 eV on Np)", "starting_structure": "a calculated one from the Alexandria database"}, "ground_state": {"method": "r²SCAN+U", "program": "dft", "energy_above_hull_meV_per_atom": 23, "magnetic_order": "antiferromagnetic"}, "notes_on_the_results": {"notes": ["At Np1 the calculation gives a quadrupole coupling eQVzz of −15.95 mm/s, from Vzz = −8.15 at 53° to its shortest bond (to O) and η = 0.78, with Vzz in 10²¹ V/m².", "At Np2 the calculation gives a quadrupole coupling eQVzz of +13.25 mm/s, from Vzz = +6.77 at 33° to its shortest bond (to O) and η = 0.50, with Vzz in 10²¹ V/m².", "No quadrupole coupling is given as a value, since the f shell may be partly filled, and this calculation can't be relied on for which of its orbitals are filled.", "No hyperfine field is given, since at Np it usually comes mostly from the 5f electrons' orbital moment, which needs spin–orbit coupling.", "The remaining notes are on the crystal's structure and ground state.", "The crystal's relaxation began in space group P-3m1 with 15 atoms in the primitive cell, and didn't keep that symmetry.", "The electrons with a U may settle in several states, and this is the lowest that a search found in this cell."]}, "run_times": {"this_property": ["r²SCAN single point, 2 runs (30 atoms, spin-polarised): 69 s (24 k-points) and 3.3 min (72 k-points) on 16 vCPUs (Intel Xeon).", "r²SCAN single point with electric field gradients (30 atoms, 72 k-points, spin-polarised, 800 eV cutoff): 16 min on 16 vCPUs (Intel Xeon).", "Together these used 5.4 vCPU-hours."]}}